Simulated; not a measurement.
{"formula": "GeSe", "space_group": "Pnma", "property": "a dopant's or impurity's charge states, levels and formation energy", "of": {"defect": "Cr on Ge's site"}, "series": ["Guests on Ge's site in GeSe (Pnma)", "Cr on Ge's site in different crystals"], "results": {"r²SCAN+rVV10": {"method": {"name": "r²SCAN+rVV10 supercell at one k-point, searched from several starting structures in PBEsol, corrected for its size, and set against HSE06's band edges", "program": "VASP 6.6.1 for the supercells and the alignment of the band edges, and our DFT code for the host's permittivities, gap in HSE06 and competing phases, with our own scripts for the search, the relaxations and the size correction", "known_error": "As it's run here, against 45 measured levels of 3d metals on a site (19 in Si or Ge), this method was 0.21 eV off on average, or 17% of the gap (101% at worst), and mostly too high, where guessing mid-gap is 24% off. Any that it didn't find in the gap (8) count as at its edge. That missed our pass mark, since it often mistook the change from one guest to another. As it's run here, 30 levels of 3d metals were 0.19 eV from measured ones on average, or 22% of their mean depth, and mostly too high. Any that it didn't find in the gap (1) count as at its edge. The tests of the method as it's run here weren't blind: the calculation, and our rules for which values count, were refined after results on those cases had been seen, though nothing was fitted to them. With earlier builds and no larger supercell, a blind test passed our mark on 28 levels of Ti to Cu, nearly all in tetrahedral semiconductors, whose depths were 0.18 eV from measured ones on average (21% of the mean depth), though both in gaps of over 3.5 eV were 0.8 eV too high. Formation energies were checked only for 8 interstitial 3d metals in Si, and were 0.43 eV (16%) from measured ones on average, and mostly too low.", "formation_energies": "They are VASP's, and aren't shifted to our DFT code's, since no repeat in that code gave one. Only one of the host's elements is set by our DFT code's formation energy of the host. VASP's PAW files here are lighter, and on 247 binary compounds such files' formation energies differed from our DFT code's by 2% on average, but by up to 0.6 eV an ion in oxides."}, "values": {"stable_charges": null, "transition_levels": null, "formation_energy_with_fermi_level_at_valence_band_top_eV": null, "formation_energy_with_fermi_level_in_mid_gap_eV": null}}, "HSE06": {"method": {"name": "HSE06 supercell at one k-point, with the atoms relaxed from where r²SCAN+rVV10 left them after a search in PBEsol, and corrected for its size", "program": "Our DFT code, after the semilocal runs in VASP 6.6.1, with our own scripts for the search, the relaxations and the size correction", "known_error": "As it's run here, against 45 measured levels of 3d metals on a site (19 in Si or Ge), this method was 0.18 eV off on average, or 16% of the gap (101% at worst), where guessing mid-gap is 24% off. Any that it didn't find in the gap (7) count as at its edge. That missed our pass mark, since it often mistook the change from one guest to another. As it's run here, 30 levels of 3d metals were 0.18 eV from measured ones on average, or 21% of their mean depth. Any that it didn't find in the gap (5) count as at its edge. The tests of the method as it's run here weren't blind: the calculation, and our rules for which values count, were refined after results on those cases had been seen, though nothing was fitted to them."}, "values": {"stable_charges": null, "transition_levels": null}}, "DD-RSH-CAM": {"method": {"name": "DD-RSH-CAM supercell at one k-point, with the atoms relaxed from where r²SCAN+rVV10 left them after a search in PBEsol, and corrected for its size", "program": "Our DFT code, after the semilocal runs in VASP 6.6.1, with our own scripts for the search, the relaxations and the size correction", "known_error": "As it's run here, against 42 measured levels of 3d metals on a site (19 in Si or Ge), this method was 0.23 eV off on average, or 19% of the gap (89% at worst), where guessing mid-gap is 24% off. Any that it didn't find in the gap (7) count as at its edge. That missed our pass mark, since it often mistook the change from one guest to another. It gave no value for 3 more. As it's run here, 27 levels of 3d metals were 0.44 eV from measured ones on average, or 51% of their mean depth. We count that as a miss. Any that it didn't find in the gap (7) count as at its edge. It gave no value for 3 more, which may be the harder ones. The tests of the method as it's run here weren't blind: the calculation, and our rules for which values count, were refined after results on those cases had been seen, though nothing was fitted to them."}, "values": {"stable_charges": null, "transition_levels": null}}}, "explaining_quantities": {"about": "These are for the first supercell, and the charges that came out stable, except those whose energy is only an estimate. Each functional relaxes from the last one's structure, and stops once it's predicted to gain under 8 meV more (16 in r²SCAN, after its first step), so distances may be a few hundredths of an Å off its own minimum, or still the last one's. One k-point can split bonds that should be equal, by as much as 6% for a soft centre in a narrow gap, and so a splitting of that size doesn't show a real distortion. A guest's move off its site may be false too. Orbitals are Kohn–Sham ones at the supercell's one k-point, which misses the band edges, and count from that functional's own valence-band top with no correction for the cell's charge, so they aren't transition levels. The nearest atoms needn't all be bonded.", "host_band_edges_on_r²SCAN+rVV10's_structure_with_the_mean_potentials_aligned": {"r²SCAN+rVV10": {"valence_band_top_eV": 0.0, "conduction_band_bottom_eV": 1.02}, "HSE06": {"valence_band_top_eV": -0.15, "conduction_band_bottom_eV": 1.21}}, "r²SCAN+rVV10": {"moments_and_shares": "within VASP's atomic spheres", "nearest_atoms_of_the_replaced_atom_Å": {"Se": [2.54, 2.56]}, "by_charge": {"+1": {"is_settled": false, "nearest_atoms_Å": {"Se": [2.53, 2.61, 2.65], "Ge": [2.98, 3.01]}, "guest_off_its_site_Å": 0.79, "largest_move_of_a_host_atom_Å": 0.72, "the_cell's_moment_μB": 3, "moment_on_the_guest_μB": 3.06, "highest_filled_orbital": {"eV": -0.18, "percent_on_the_guest": 1}, "lowest_empty_orbital": {"eV": 0.25, "percent_on_the_guest": 52}}, "0": {"is_settled": false, "nearest_atoms_Å": {"Se": [2.59, 2.66], "Ge": [3.12, 3.17]}, "guest_off_its_site_Å": 0.75, "largest_move_of_a_host_atom_Å": 0.63, "the_cell's_moment_μB": 4, "moment_on_the_guest_μB": 3.4, "highest_filled_orbital": {"percent_on_the_guest": 57}, "lowest_empty_orbital": {"eV": 0.89, "percent_on_the_guest": 55}}, "-1": {"is_settled": false, "nearest_atoms_Å": {"Se": [2.64, 2.66, 2.68], "Ge": [2.88, 2.91]}, "guest_off_its_site_Å": 0.88, "largest_move_of_a_host_atom_Å": 0.73, "the_cell's_moment_μB": 5, "moment_on_the_guest_μB": 3.57, "highest_filled_orbital": {"eV": 0.66, "percent_on_the_guest": 42}, "lowest_empty_orbital": {"eV": 1.25, "percent_on_the_guest": 28}}, "-2": {"is_settled": false, "nearest_atoms_Å": {"Se": [2.59, 2.65], "Ge": [2.66]}, "guest_off_its_site_Å": 0.95, "largest_move_of_a_host_atom_Å": 0.77, "the_cell's_moment_μB": 4, "moment_on_the_guest_μB": 3.23, "highest_filled_orbital": {"eV": 0.45, "percent_on_the_guest": 23}, "lowest_empty_orbital": {"percent_on_the_guest": 47}}}}, "HSE06": {"moments_and_shares": "Hirshfeld's and Voronoi's, in our DFT code", "nearest_atoms_of_the_replaced_atom_Å": {"Se": [2.53, 2.56]}, "by_charge": {"+1": {"is_settled": false, "nearest_atoms_Å": {"Se": [2.59, 2.65], "Ge": [2.99, 3.03]}, "guest_off_its_site_Å": 0.79, "largest_move_of_a_host_atom_Å": 0.72, "the_cell's_moment_μB": 3, "moment_on_the_guest_μB": 3.4, "highest_filled_orbital": {"eV": -0.19, "percent_on_the_guest": 3}, "lowest_empty_orbital": {"eV": 0.67, "percent_on_the_guest": 43}}, "0": {"is_settled": false, "nearest_atoms_Å": {"Se": [2.67], "Ge": [3.17]}, "guest_off_its_site_Å": 0.73, "largest_move_of_a_host_atom_Å": 0.63, "the_cell's_moment_μB": 4, "moment_on_the_guest_μB": 3.79, "highest_filled_orbital": {"eV": -0.13, "percent_on_the_guest": 6}, "lowest_empty_orbital": {"eV": 1.57, "percent_on_the_guest": 36}}, "-2": {"is_settled": false, "nearest_atoms_Å": {"Se": [2.6, 2.6, 2.62], "Ge": [2.7, 2.72]}, "guest_off_its_site_Å": 0.94, "largest_move_of_a_host_atom_Å": 0.77, "the_cell's_moment_μB": 4, "moment_on_the_guest_μB": 3.67, "highest_filled_orbital": {"eV": 0.51, "percent_on_the_guest": 12}, "lowest_empty_orbital": {"eV": 1.63, "percent_on_the_guest": 26}}}}, "DD-RSH-CAM": {"moments_and_shares": "Hirshfeld's and Voronoi's, in our DFT code", "nearest_atoms_of_the_replaced_atom_Å": {"Se": [2.54, 2.56, 2.56]}, "by_charge": {"0": {"is_settled": false, "nearest_atoms_Å": {"Se": [2.6, 2.6, 2.71], "Ge": [3.19, 3.22]}, "guest_off_its_site_Å": 0.7, "largest_move_of_a_host_atom_Å": 0.57, "the_cell's_moment_μB": 4, "moment_on_the_guest_μB": 3.84, "highest_filled_orbital": {"eV": -0.14, "percent_on_the_guest": 2}, "lowest_empty_orbital": {"eV": 1.66, "percent_on_the_guest": 9}}, "-2": {"is_settled": false, "nearest_atoms_Å": {"Se": [2.61, 2.64, 2.65], "Ge": [2.76, 2.78]}, "guest_off_its_site_Å": 0.89, "largest_move_of_a_host_atom_Å": 0.68, "the_cell's_moment_μB": 4, "moment_on_the_guest_μB": 3.75, "highest_filled_orbital": {"eV": 0.54, "percent_on_the_guest": 6}, "lowest_empty_orbital": {"eV": 1.64, "percent_on_the_guest": 2}}}}}, "structure": {"host": {"relaxed_in": "r²SCAN+rVV10", "relaxed_by": "our DFT code", "cell": {"a": 10.967, "b": 3.797, "c": 4.549}, "sites": [["Ge", "4c", 0.1245, 0.25, 0.1161], ["Se", "4c", 0.3517, 0.25, 0.9891]], "starting_structure": "a measured one from the Crystallography Open Database"}, "defect_in_r²SCAN+rVV10": {"supercell_vectors_Å": [[0.0, -3.797, -9.098], [0.0, -11.391, 0.0], [-10.967, 0.0, -4.549]], "the_16_nearest_atoms_from_the_guest_by_charge_Å": {"+1, not settled": [["Se", 0.85, 1.92, 1.37], ["Se", 0.84, -1.95, 1.38], ["Se", 2.45, -0.02, -0.89], ["Se", -2.19, -0.05, 1.49], ["Ge", -1.9, 1.75, -1.49], ["Ge", -1.82, -1.85, -1.52], ["Ge", 0.6, 3.79, -0.36], ["Ge", 0.55, -3.84, -0.33], ["Se", -2.31, -0.05, -3.22], ["Se", 0.97, 1.9, -3.37], ["Se", 0.96, -1.93, -3.38], ["Ge", 0.72, -0.05, 4.08], ["Ge", -1.93, 1.91, 3.17], ["Ge", -1.86, -2.01, 3.17], ["Ge", 3.39, -1.84, 1.77], ["Ge", 3.38, 1.87, 1.81]], "0, not settled": [["Se", 0.78, 2.06, 1.28], ["Se", 0.8, -2.05, 1.33], ["Se", 2.41, -0.01, -0.96], ["Se", -2.28, -0.01, 1.37], ["Ge", -1.91, -1.83, -1.64], ["Ge", -2.01, 1.86, -1.6], ["Ge", 0.48, -3.81, -0.41], ["Ge", 0.51, 3.84, -0.46], ["Ge", 0.61, -0.02, 3.95], ["Se", 0.84, 1.92, -3.41], ["Se", 0.85, -1.91, -3.48], ["Se", -2.44, 0.01, -3.32], ["Ge", 3.31, -1.88, 1.72], ["Ge", -2.03, -1.97, 3.08], ["Ge", 3.27, 1.94, 1.72], ["Ge", -2.07, 1.95, 3.07]], "-1, not settled": [["Se", -2.17, -0.02, 1.48], ["Se", 1.03, -1.98, 1.4], ["Se", 0.99, 2.04, 1.39], ["Se", 2.5, 0.03, -0.97], ["Ge", -1.57, -1.83, -1.58], ["Ge", -1.67, 1.81, -1.54], ["Ge", 0.65, -3.76, -0.31], ["Ge", 0.66, 3.82, -0.33], ["Se", -2.19, -0.01, -3.27], ["Ge", 0.81, 0.0, 3.97], ["Se", 1.04, 1.95, -3.42], ["Se", 1.03, -1.89, -3.47], ["Ge", -1.92, 1.92, 3.16], ["Ge", -1.92, -1.99, 3.22], ["Ge", 3.52, -1.84, 1.76], ["Ge", 3.47, 1.96, 1.78]], "-2, not settled": [["Se", 1.0, -1.98, 1.3], ["Se", 0.97, 2.02, 1.27], ["Se", -2.15, -0.06, 1.44], ["Ge", -1.41, 1.51, -1.63], ["Se", 2.43, 0.02, -1.06], ["Ge", -1.4, -1.56, -1.64], ["Ge", 0.54, -3.77, -0.43], ["Ge", 0.51, 3.83, -0.44], ["Ge", 0.8, 0.03, 3.82], ["Ge", -1.94, 1.9, 3.05], ["Se", -2.11, -0.02, -3.52], ["Se", 1.01, -1.86, -3.62], ["Se", 1.03, 1.94, -3.59], ["Ge", 3.5, -1.84, 1.62], ["Ge", 3.47, 1.96, 1.61], ["Ge", -2.06, -2.02, 3.39]]}}}, "notes": {"on all the methods": ["Charges from +4 to −4 were calculated, in a supercell of 48 atoms whose images lie 9.9 Å apart. There, at one mean-value k-point, away from Γ, VASP relaxed 58 defect structures with PBEsol, and then, with r²SCAN+rVV10, the best at each charge that the defect held. A relaxation stops, often at its first step in the second functional, once it is predicted to gain under 4 meV more in the first or 8 meV in the second (16 after its first step), and that gain is counted. One that runs out of steps may have up to 50 meV left. The size correction (after Kumagai and Oba) uses a static permittivity of 17 to 22 by axis.", "Only the nearest neighbours are listed, so longer bonds may be left out.", "Every value leaves out spin–orbit coupling, which in r²SCAN+rVV10 narrows the host's gap by 0.02 eV (2%).", "The host was relaxed with its symmetry kept. On a coarser k-mesh that both codes took, VASP's gap with the supercell's PAW files differs from our DFT code's in HSE06 by −0.004 eV (−0.3%), and in DD-RSH-CAM by +0.037 eV (+2.8%).", "DD-RSH-CAM's share of exact exchange comes from the electronic permittivity in r²SCAN, and wasn't made self-consistent. Fitted to the screening in the random-phase approximation on r²SCAN's bands, its inverse range is 1.23 Å⁻¹.", "The search can miss a lower structure. In the quickest 59 settled defects of a random sample, twelve further random starting structures at each charge that they held lowered the least energy at some Fermi level by over 0.1 eV in 8, in r²SCAN's first supercell, and by up to 1.3 eV (26% of that gap). This record's search had no such random structures.", "These energies are the first supercell's alone, at one k-point. ", "To scale any error here, 0.1 eV is 7.4% of this crystal's gap in HSE06. The tests and other runs of ours that the methods' notes cite mostly used earlier builds of the programs."], "on r²SCAN+rVV10": ["The band edges are HSE06's, by our DFT code, 1.4 eV apart, with the top placed by VASP. Aligned by the mean electrostatic potential, HSE06's valence-band top lies 0.15 eV below r²SCAN+rVV10's, and its conduction-band bottom 0.19 eV above r²SCAN+rVV10's, whose gap is 1.02 eV with the supercell's settings. Unless it is said below, a deep level stays put while those edges move, so its depth changes by that edge's shift.", "The defect's levels aren't settled, since at a charge of +4 and −4 a rearrangement reached the far half of the cell. Started from the same rearrangement, the perfect supercell gains nothing that matters in PBEsol, so the rearrangement is the defect's own, and reaches too far for this cell.", "The study goes on without counting those runs of the defect, so none of the numbers below is settled.", "These energies put the crystal 12 meV per atom above its competing phases of other formulas, which is within the functional's error, so it is taken as level with them, which narrows the chemical potentials' range or fixes them.", "Its luminescence isn't settled, since its levels aren't, so these numbers are only for information. The atoms then move, by 3.7 amu^½ Å in mass-weighted distance, and give 0.16 eV to phonons, so the emission peaks at 0.91 eV. Of that relaxation, 0.04 eV is the correction for the cell's size, mostly for the ions' polarisation beyond it. The motion and its forces are only those within the cell. By the forces that set off that motion, the phonons' mean energy is 18 meV, and so the Huang–Rhys factor is 9.0. That makes the band 0.13 eV wide at half its height in the cold, and 0.22 eV at 300 K. The two states' parabolas cross 1.3 eV up, which is the classical barrier to capture without light. Any error in HSE06's gap passes into these energies.", "At a charge of +4, −2, −3 and −4 at least one starting structure didn't settle, or moved atoms too far out for this cell, and is left out. Where Cr has a partly filled d or f shell, its levels are less sure, since r²SCAN misplaces such a shell. That near the conduction-band bottom, and at so high a charge, (−1/−2) may not lie in the gap at all, given the error of the correction for the cell's size.", "These further numbers aren't settled. States at a charge of +4 and −4 aren't counted, since a rearrangement reached the far half of the cell. If they are counted, then by r²SCAN+rVV10's own states, at +4, +2, +1, 0, −1, −2, −3 and −4, the uncounted state at a charge of +4 misses being stable by 2.99 eV, and the uncounted state at a charge of −4 misses being stable by 1.55 eV.", "The chemical potentials rest on energies at 0 K in r²SCAN+rVV10, by our DFT code, of the elements, the host and any competing phases, each relaxed within its symmetry and searched for lower magnetic states in small cells. Those phases were picked from lists of known and predicted crystals by earlier calculations and learned potentials' estimates, so one may have been missed. Unmeasured cells that seem to be only the host with a little of the guest weren't counted.", "The potentials depend on a compound of which our lists have no measured structure. If it isn't really so stable, the defect would usually cost less."], "on HSE06": ["The defect's levels aren't settled, since at a charge of +4 and −4 a rearrangement reached the far half of the cell. Started from the same rearrangement, the perfect supercell gains nothing that matters in PBEsol, so the rearrangement is the defect's own, and reaches too far for this cell. The study goes on without counting those runs of the defect, so none of the numbers below is settled.", "Our DFT code then relaxed the perfect cell and 13 of the defect's structures in HSE06, on the same lattice but without dispersion forces. The perfect cell's atoms moved by up to 0.01 Å, which gained 0.01 eV, and the defect's structures were given the same moves beforehand. The valence-band top and the gap of 1.37 eV are HSE06's by our DFT code for the crystal's own cell, whose atoms were relaxed likewise, but on a k-mesh and with its symmetry kept. That widened the gap by 0.01 eV.", "At each structure's end our DFT code searched for a lower electronic state, with the net spin free. The atoms were held in that search, so it can miss a state that is lower only once they have moved. At a charge of +4 it found a state 1.80 eV lower, with a net moment of 2.0 μB, which isn't counted, since a carrier is in a band or a wide orbital there, which gains too much by exchange with itself in so small a cell. At a charge of +2 it found a state 1.75 eV lower, with a net moment of 2.0 μB, which isn't counted, since a carrier is in a band or a wide orbital there, which gains too much by exchange with itself in so small a cell.", "It takes more than one electron at once, but there the charge −1 lies 0.01 eV higher, so near that a negative U isn't shown.", "The defect's own relaxation in HSE06 gained 0.11 eV at +4, 0.04 eV at +2, 0.02 eV at +1, 0.02 eV at 0, 0.04 eV at −1, 0.04 eV at −2, 0.03 eV at −3 and 0.05 eV at −4.", "At a charge of +4, −2, −3 and −4 at least one starting structure didn't settle, or moved atoms too far out for this cell, and is left out. Where Cr has a partly filled d or f shell, its levels are less sure, since its starting structures and spins come from semilocal functionals, and a hybrid too can misplace such a shell. That near the conduction-band bottom, and at so high a charge, (0/−2) may not lie in the gap at all, given the error of the correction for the cell's size.", "These further numbers aren't settled. Another state at a charge of +4 isn't counted, since a rearrangement reached the far half of the cell before the hybrid's own relaxation, and some of the charge is in a band. Another state at a charge of −4 isn't counted, since a rearrangement reached the far half of the cell before the hybrid's own relaxation. If they are counted, then by HSE06's own states, at +4, +2, +1, 0, −1, −2, −3 and −4, the uncounted state at a charge of +4 misses being stable by 3.70 eV, and the uncounted state at a charge of −4 misses being stable by 2.48 eV. The energy of so spread a hole depends on the cell. At its one k-point, the perfect crystal's highest filled level lies 0.16 eV below the valence-band top, and the hole gains up to 0.12 eV by exchange with itself."], "on DD-RSH-CAM": ["The defect's levels aren't settled, since at a charge of +4 and −4 a rearrangement reached the far half of the cell. Started from the same rearrangement, the perfect supercell gains nothing that matters in PBEsol, so the rearrangement is the defect's own, and reaches too far for this cell. The study goes on without counting those runs of the defect, so none of the numbers below is settled.", "Our DFT code then relaxed the perfect cell and 13 of the defect's structures in DD-RSH-CAM, on the same lattice but without dispersion forces. The perfect cell's atoms moved by up to 0.01 Å, which gained 0.01 eV, and the defect's structures were given the same moves beforehand. That hardly changed the gap. DD-RSH-CAM's share of exact exchange falls from 100% at short range to 8% at long range, which is the inverse of the crystal's electronic permittivity, and is half way between at 0.4 Å.", "At each structure's end our DFT code searched for a lower electronic state, with the net spin free. The atoms were held in that search, so it can miss a state that is lower only once they have moved. For the states that count it found none more than 0.03 eV lower.", "It takes more than one electron at once, but there the charge −1 lies 0.09 eV higher, so near that a negative U isn't shown.", "In DD-RSH-CAM some of the charge is in a band at a charge of +4 and +2, so those are left out.", "The defect's own relaxation in DD-RSH-CAM gained 0.02 eV at +1, 0.04 eV at 0, 0.06 eV at −1, 0.10 eV at −2, 0.06 eV at −3 and 0.07 eV at −4.", "At a charge of +4, −2, −3 and −4 at least one starting structure didn't settle, or moved atoms too far out for this cell, and is left out. Where Cr has a partly filled d or f shell, its levels are less sure, since its starting structures and spins come from semilocal functionals, and a hybrid too can misplace such a shell. That near the conduction-band bottom, and at so high a charge, (0/−2) may not lie in the gap at all, given the error of the correction for the cell's size.", "These further numbers aren't settled. A state at a charge of +4 isn't counted, since a rearrangement reached the far half of the cell before the hybrid's own relaxation, and some of the charge is in a band. Another state at a charge of −4 isn't counted, since a rearrangement reached the far half of the cell before the hybrid's own relaxation. If they are counted, then by DD-RSH-CAM's own states, at +4, +2, +1, 0, −1, −2, −3 and −4, the uncounted state at a charge of +4 misses being stable by 3.95 eV, and the uncounted state at a charge of −4 misses being stable by 1.23 eV. The energy of so spread an electron depends on the cell. At its one k-point, the perfect crystal's lowest empty level lies 0.37 eV above the conduction-band bottom, and the electron gains up to 0.14 eV by exchange with itself. The energy of so spread a hole depends on the cell. At its one k-point, the perfect crystal's highest filled level lies 0.15 eV below the valence-band top, and the hole gains up to 0.14 eV by exchange with itself."]}, "run_times": ["HSE06 single point, with a search for lower states, in our DFT code (48 atoms): 319 s on 8 vCPUs (Intel Xeon).", "HSE06 relaxation, with a search for lower states, in our DFT code, 14 runs (48 atoms): 201 to 5,576 s each on 8 vCPUs (AMD EPYC, Intel Xeon).", "HSE06 band edges of the host in our DFT code, 2 runs (8 atoms): 18 to 19 s each on 16 vCPUs (AMD EPYC).", "HSE06 relaxation of the host's own cell in our DFT code (8 atoms): 38 s on 8 vCPUs (Intel Xeon).", "DD-RSH-CAM single point, with a search for lower states, in our DFT code (48 atoms): 641 s on 8 vCPUs (Intel Xeon).", "DD-RSH-CAM relaxation, with a search for lower states, in our DFT code, 14 runs (48 atoms): 440 to 5,694 s each on 8 vCPUs (AMD EPYC, Intel Xeon).", "DD-RSH-CAM band edges of the host in our DFT code, 2 runs (8 atoms): 24 to 34 s each on 16 vCPUs (AMD EPYC).", "DD-RSH-CAM relaxation of the host's own cell in our DFT code (8 atoms): 96 s on 8 vCPUs (Intel Xeon)."]}